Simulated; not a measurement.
{"formula": "YF3", "space_group": "P6_3/m", "property": "point defect", "of": {"defect": "Hf on Y's site"}, "method": {"name": "r²SCAN supercell at one k-point, searched from several starting structures in PBEsol, relaxed in VASP, given its energies by single points in our DFT code, corrected for its size, and set against HSE06's band edges", "program": "VASP 6.6.1 for the supercells' structures, with our DFT code for their energies, our DFT code for the band edges and the permittivity, and pydefect 0.10.1 for the correction", "known_error": "Twenty donors' levels were 0.15 eV from measured ones on average, but the seven deeper than 0.1 eV were 0.4 off and the worst 1.4; formation energies were 0.5 eV off for Schottky and Frenkel pairs, nearly all in halides, and a like calculation of neutral oxygen vacancies was 0.8 eV off. All those tests but the oxygen vacancies' had VASP's energies for the supercells, and not our DFT code's. The cells weren't relaxed again in our DFT code, which would usually change the energies only slightly. A capture's relaxation and emission peak are more sensitive to that."}, "notes": ["Charges from +1 to −3 were calculated, in a supercell of 72 atoms whose images lie 10.2 Å apart. There, at one mean-value k-point, away from Γ, VASP relaxed 20 defect structures with PBEsol, and then, with r²SCAN, the best at each charge that the defect held. A relaxation stops, often at its first step in the second functional, once it is predicted to gain under 4 meV more in the first or 8 meV in the second, and that gain is counted. One that runs out of steps may have up to 50 meV left. The size correction (after Kumagai and Oba) uses a static permittivity of 6.4 to 9.0 by axis.", "Spin–orbit coupling is left out, though it is strong in the 5d shell of Hf, so any level or spin that involves that shell is less sure.", "The remaining notes are on the crystal's structure and ground state.", "The gap of a halide in r²SCAN is typically 25 to 35% too narrow, by our tests."], "caution": "Some of these results are doubtful; see the notes after them.", "structure": {"cell": {"a": 5.872, "c": 3.576}, "sites": [["Y", "2c", "1/3", "2/3", 0.25], ["F", "6h", 0.4053, 0.0855, 0.25]], "relaxed_in": "r²SCAN", "starting_structure": "a calculated one from the Open Quantum Materials Database"}, "values": {"host_band_gap_eV": 10.43, "stable_charges": null, "transition_levels": [{"charges": "+1/0", "above_valence_band_eV": 8.37, "below_conduction_band_eV": 2.06}, {"charges": "0/-1", "above_valence_band_eV": null, "below_conduction_band_eV": null}, {"charges": "-1/-2", "above_valence_band_eV": null, "below_conduction_band_eV": null}, {"charges": "-2/-3", "above_valence_band_eV": 10.25, "below_conduction_band_eV": 0.18}], "formation_energy_with_fermi_level_at_valence_band_top_eV": {"+1": -6.51, "0": 1.86, "-1": null, "-2": 20.49, "-3": 30.75}, "formation_energy_with_fermi_level_in_mid_gap_eV": -1.3, "growth_for_these_energies": {"favours_the_defect": "most", "chemical_potentials_from_elements_at_0_K_eV": {"Hf": 0.0, "Y": -2.57}, "in_equilibrium_with": ["elemental Hf", "solid YHf₃F₁₅ (structure by analogy)"]}, "unpaired_electrons": {"+1": 0, "0": 1, "-1": 0, "-2": 1, "-3": 0}, "capture_of_a_carrier": {"charge_before": 0, "captures": "hole", "zero_phonon_line_eV": 8.37, "relaxation_energy_eV": 1.93, "mean_phonon_energy_meV": 44, "huang_rhys_factor": 44.0, "classical_barrier_to_nonradiative_capture_eV": 5.36, "emission_peak_if_radiative_eV": 6.44, "emission_width_at_300_K_eV": 0.83}}, "ground_state": {"method": "r²SCAN", "program": "our DFT code", "energy_above_hull_meV_per_atom": 18, "magnetic_order": "none"}, "notes_on_the_results": {"notes": ["Aligned by the mean electrostatic potential, HSE06's valence-band top lies 1.07 eV below r²SCAN's, and its conduction-band bottom 0.45 eV above r²SCAN's, whose gap is 8.91 eV with the supercell's settings. Unless it is said below, a deep level stays put while those edges move, so its depth changes by that edge's shift.", "The formation energies and levels are from single points in our DFT code with r²SCAN, at the same k-point, on the structures that VASP relaxed: the perfect cell's and the defect's at charges of +1, 0, −1, −2 and −3. The elements' energies are our DFT code's too, as the chemical potentials are. The structures, the spins, the orbitals that decide which states count and the relaxation that follows a capture are VASP's. So are r²SCAN's own gap and band edges above, and the energy by which the perfect crystal traps a carrier, which therefore compares only roughly with the energies here.", "At a charge of +1, it has 9 F at 2.13 to 2.18 Å, where Y had 9 F at 2.28 to 2.33 Å. At a charge of 0, with one unpaired electron and 92% of the atoms' spin on one Hf, it has 8 F at 2.13 to 2.26 Å, where Y had 9 F at 2.28 to 2.33 Å (of which 1 F is now 2.86 Å away), and lies 0.3 Å off the site. At a charge of −2, with one unpaired electron and 60% of the atoms' spin on one Hf, it has 5 F at 1.92 to 2.28 Å, where Y had 9 F at 2.28 to 2.33 Å (of which 4 F are now 2.87 to 3.36 Å away), and lies 1.1 Å off the site, and one F atom has moved 1.8 Å off its site. At a charge of −3, it has 6 F at 2.02 to 2.42 Å, where Y had 9 F at 2.28 to 2.33 Å (of which 3 F are now 2.86 to 3.28 Å away), and lies 0.7 Å off the site, and 2 F atoms have moved 0.8 to 1.0 Å off their sites.", "At a charge of 0 the defect can capture a hole from the valence-band top, which frees 8.37 eV. The atoms then move, by 4.7 amu^½ Å in mass-weighted distance, and give 1.93 eV to phonons, so the emission peaks at 6.44 eV. Of that relaxation, 0.58 eV is the correction for the cell's size, mostly for the ions' polarisation beyond it. The motion and its forces are only those within the cell. By the forces that set off that motion, the phonons' mean energy is 44 meV, and so the Huang–Rhys factor is 44. That makes the band 0.69 eV wide at half its height in the cold, and 0.83 eV at 300 K. The two states' parabolas cross 5.4 eV up, which is the classical barrier to capture without light. Any error in HSE06's gap passes into these energies. Stiff modes rule the phonons' mean energy, so the Huang–Rhys factor is a lower bound. This isn't the light of a transition within Hf's own d or f shells, which wasn't calculated. The hole is taken from its band's edge, though by this method it first traps itself in this crystal, by 1.77 eV, which would lower the zero-phonon line by as much. In our tests in GaN, this method's emission peaks were 0.15 to 0.9 eV too low.", "Where Hf has a partly filled d or f shell, its levels are less sure, since r²SCAN misplaces such a shell. That near the conduction-band bottom, and at so high a charge, (−2/−3) may not lie in the gap at all, given the error of the correction for the cell's size.", "The closed shell at a charge of −1 came out unstable beside a stable open one, from whose structure it wasn't started. So a lower form or spin of it may have been missed, and its energy and levels aren't settled.", "These numbers aren't settled, and are only for information. The charges that came out stable are +1, 0, −2 and −3. With the Fermi level at the valence-band top, the formation energy came out at 11.45 eV at a charge of −1. Counted from the valence-band top, the runs put the level (0/−2) at 9.32 eV.", "F₂ is taken as no richer than at 1000 K and 1 bar, and all else is at 0 K. With the Fermi level less than 6.51 eV above the valence-band top, or less than 0.18 eV below the conduction-band bottom, its energy is below zero, so it would form until it had pushed the Fermi level back.", "The size correction reaches 1.9 eV, so the energy at a charge of −3 is less sure. The level (−2/−3) lies inside r²SCAN's own conduction band, and would leave the gap if it moved with that edge to HSE06's. By this method, the last electron at a charge of −3 is bound hardly more deeply, if at all, than one that traps itself in the perfect crystal, which gains 0.99 eV with its self-interaction avoided. So it may belong or pass to the host, and that charge may not be stable. Its structure at a charge of −1 isn't described here, and may differ by bonds that are broken or made. Each charge's spin was chosen at a k-point that splits degenerate levels, and in PBEsol unless another came close there, so a higher one may be the true one. Only the nearest neighbours are listed, so longer bonds may be left out. HSE06 often makes so wide a gap too narrow, by a few tenths of an eV or, in the widest, by over 2 eV, so levels may lie further from one edge or both than is given, and one just inside the true gap may be missed. The edges' error also passes into the formation energies of charged states, and of those with a shallow or localised carrier.", "The remaining notes are on the crystal's structure and ground state.", "The crystal lies 18 meV per atom above another structure of this formula, a measured one (COD 4124705) in space group Pnma."]}, "run_times": {"this_property": ["Our DFT code, r²SCAN single point (8 atoms, 112 k-points): 5 s on 4 vCPUs (AMD EPYC).", "Our DFT code, HSE06 single point with band energies (8 atoms, 96 k-points, bands at 1 k-point): 14 s on 16 vCPUs (AMD EPYC).", "Our DFT code, r²SCAN single point with band energies (8 atoms, 200 k-points, bands at 4 k-points): 6 s on 4 vCPUs (AMD EPYC).", "Our DFT code, r²SCAN DFPT Γ-point phonons, permittivity and Born charges with their ground state (8 atoms, 112 k-points, further k-points of its own for the field's response): 13 s on 16 vCPUs (AMD EPYC).", "pydefect, finite-size charge corrections, 23 runs: 2 to 5 s each on 4 vCPUs (AMD EPYC), summing to 73 s.", "Our DFT code, r²SCAN single point, 6 runs (72 atoms, 1 k-point): from 22 s (charged cell) to 55 s (spin-polarised, charged cell) on 4 vCPUs (Intel Xeon), summing to 3.2 min.", "Its runs, timed or not, include those on the perfect crystal, and any on an element, but not those behind its hull of competing phases."]}}